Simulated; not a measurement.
{"formula": "Ge2SeS", "space_group": "P2_1/m", "property": "vacancy", "of": {"defect": "Ge vacancy", "site": ["Ge", "2e", 0.3631, 0.25, 0.8847], "charge": 0}, "method": {"name": "r²SCAN+rVV10 supercell, relaxed in a fixed cell", "program": "dft", "known_error": "In 25 pure metals the vacancy's energy was 0.3 eV from the measured one on average and up to 1.1 eV off, and five vacancies other than O's in compounds with a gap were 0.2 to 1.1 eV too low; no alloy or metallic compound was checked, and of magnetic compounds only two oxides, whose O vacancies were 0.3 and 0.9 eV too high."}, "notes": ["It is in a supercell of 64 atoms that repeats every 11.7 Å.", "This functional tends to spread holes that may really be localised, with a distortion and a deep level, and no starting structure was made to localise a single one.", "Only the neutral defect was calculated, though in a crystal with a gap a charged one may cost less.", "An element's sites are numbered in the order in which the structure lists them.", "The remaining notes are on the crystal's structure and ground state.", "The gap in r²SCAN+rVV10 is typically 20 to 30% too narrow, by our tests."], "caution": "Some of these results are doubtful; see the notes after them.", "values": {"formation_energy_with_its_atom_put_in_its_element_eV": 1.3, "the_same_with_no_atom_moved_eV": 1.76, "element_as": "Ge (space group Fd-3m)", "change_of_net_moment_muB": 0.0}, "structure": {"cell": {"a": 4.499, "b": 3.708, "c": 10.725, "beta": 90.54}, "sites": [["Ge", "2e", 0.1103, 0.25, 0.3669], ["Ge", "2e", 0.3631, 0.25, 0.8847], ["Se", "2e", 0.5082, 0.25, 0.6536], ["S", "2e", 0.9856, 0.25, 0.1462]], "relaxed_in": "r²SCAN+rVV10", "starting_structure": "an ordered model of a disordered alloy, made by putting other elements into a structure from the Materials Project or the Crystallography Open Database and relaxing it with the learned potential PET-OMat"}, "ground_state": {"method": "r²SCAN+rVV10", "program": "dft", "energy_above_hull_meV_per_atom": 30, "magnetic_order": "none"}, "notes_on_the_results": {"notes": ["Of the sites that DFT relaxed, the cheapest is Ge2.", "Relaxing moves the nearest atoms: 2 S by 0.06 Å outwards; 1 Se by 0.09 Å inwards.", "The crystal's gap in r²SCAN+rVV10 is 1.21 eV, and the vacancy leaves 2.0 holes in the valence band or near it. Electrons or holes crowd the band of so small a cell, and an estimate of that, 0.13 eV, has been taken off the energy. Even so, the vacancy's energy can lie 0.5 eV from a lone one's.", "A learned potential (PET-OMat) gave DFT its first guesses, and found no other low minimum by pushing the atoms around this vacancy. Four further starting structures for DFT had a new bond between two of the vacancy's anions. Those gave no clearly lower form. Also relaxed: Ge1, 0.09 eV higher (its largest move is Ge's 0.16 Å); Ge2 from a starting structure with bonded anions, 1.28 eV higher (its largest move is S's 0.85 Å and its shortest new contact is S–S at 2.08 Å).", "The crystal lies above a mixture that has elemental Ge, so Ge's chemical potential in it may be above the element's, which would raise the energy by as much."]}, "run_times": {"this_property": ["The learned potential PET-OMat, relaxations of a supercell with a vacancy (63 atoms, 2 defect positions): 38 s on 16 vCPUs (AMD EPYC).", "r²SCAN+rVV10 relaxation in a fixed cell, 7 runs (9 k-points): from 59 s (63 atoms, 8 steps) to 2.2 min (63 atoms, 12 steps) on 16 vCPUs, summing to 11 min.", "r²SCAN+rVV10 single point, 12 runs (63 atoms): from 22 s (9 k-points) to 2.0 min (9 k-points, spin-polarised) on 16 vCPUs (AMD EPYC), summing to 13 min.", "r²SCAN+rVV10 single point, 5 runs: from 9 s (8 atoms, 72 k-points) to 2.1 min (63 atoms, 9 k-points, spin-polarised) on 4 vCPUs, summing to 6.5 min.", "r²SCAN+rVV10 single point (63 atoms, 9 k-points, spin-polarised): 5 s on one H100 GPU.", "Together these used 6.9 vCPU-hours and 5 s of an H100.", "Its runs, timed or not, include those on the perfect crystal, but not any shared ones behind its element's energy."]}}